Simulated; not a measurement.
{"formula": "Sr2InPuO6", "space_group": "P2_1/c", "property": "electric field gradients and quadrupole couplings", "method": {"name": "r²SCAN+U (U = 1 eV on Pu)", "program": "dft", "known_error": "In our tests on 74 crystals, none a known magnet or with a U, 83 quadrupole couplings lay typically 10% from the measured ones, but small ones can be far off, and in four salts with nearly degenerate d orbitals Fe's Mössbauer splittings were mostly 1.6 to 3 times too large."}, "notes": ["The gradients are for atoms at rest. Vzz is the tensor's principal value of largest size. A coupling is the size of eQVzz/h, for the isotope's tabulated quadrupole moment Q (Stone, IAEA, INDC(NDS)-0833, 2021). A site's number counts its element's sites in the structure's order.", "Spin–orbit coupling is left out, which can move the gradients at and beside In and Pu. In our tests it moved some heavy elements' by next to nothing, and Bi's in Bi₂Se₃ by over half.", "The gradients are those of the magnetic state, whose order, uneven filling of the orbitals or slight distortion can give a site a gradient or an asymmetry that the structure's symmetry forbids. Where it makes a site's atoms differ, the largest is given. An NQR line leaves out the hyperfine field of that order, which would split it.", "The remaining notes are on the crystal's structure and ground state.", "r²SCAN+U can choose the wrong magnetic order, or give one to a crystal that really has none."], "caution": "Some of these results are doubtful; see the notes after them.", "structure": {"cell": {"a": 5.862, "b": 5.962, "c": 10.172, "beta": 125.01}, "sites": [["Sr", "4e", 0.2388, 0.0423, 0.7489], ["In", "2a", 0, 0, 0], ["Pu", "2d", 0.5, 0, 0.5], ["O", "4e", 0.1631, 0.2049, 0.4545], ["O", "4e", 0.248, 0.7106, 0.452], ["O", "4e", 0.3406, 0.0294, 0.2519]], "relaxed_in": "r²SCAN+U (U = 1 eV on Pu)", "starting_structure": "a calculated one from the Alexandria database"}, "values": {"sites": {"Sr": {"Vzz_1e21_V_per_m2": -4.99, "asymmetry": 0.22, "isotope": "87Sr", "quadrupole_coupling_size_MHz": 36.8, "highest_NQR_line_MHz": 6.1}, "In": {"Vzz_1e21_V_per_m2": -1.21, "asymmetry": 0.99, "isotope": "115In", "quadrupole_coupling_size_MHz": 22.6, "highest_NQR_line_MHz": 3.45}, "Pu": {"Vzz_1e21_V_per_m2": null}, "O1": {"Vzz_1e21_V_per_m2": 4.59, "asymmetry": 0.13, "isotope": "17O", "quadrupole_coupling_size_MHz": 2.84, "highest_NQR_line_MHz": 0.85}, "O2": {"Vzz_1e21_V_per_m2": 4.67, "asymmetry": 0.13, "isotope": "17O", "quadrupole_coupling_size_MHz": 2.89, "highest_NQR_line_MHz": 0.865}, "O3": {"Vzz_1e21_V_per_m2": 4.81, "asymmetry": 0.13, "isotope": "17O", "quadrupole_coupling_size_MHz": 2.98, "highest_NQR_line_MHz": 0.89}}}, "ground_state": {"method": "r²SCAN+U", "program": "dft", "energy_above_hull_meV_per_atom": 2, "magnetic_order": "ferromagnetic"}, "notes_on_the_results": {"notes": ["In 10²¹ V/m², Vzz comes out as +8.3 (asymmetry 0.40) at Pu. That isn't given as a value, since the f shell may be partly filled, and this calculation can't be relied on for which of its orbitals are filled.", "By Löwdin's projections, In's p orbital along the axis of Vzz holds 0.41 electrons, and the two across it 0.40 each on average. These counts move charge from anions to cations, so they compare only between sites with like neighbours, and to about 0.03 electron. In our tests an imbalance of under 0.2 electron followed the gradient poorly.", "Where the asymmetry is near 1, Vzz's sign and axis say little.", "The remaining notes are on the crystal's structure and ground state.", "The ground state's moments on plutonium are the spins alone, without the orbital moments that spin–orbit coupling brings. The real moments on plutonium, and their order, may be quite different, or they may vanish.", "The electrons with a U may settle in several states, and this is the lowest that a search found in this cell."]}, "run_times": {"this_property": ["r²SCAN+U single point with electric field gradients (20 atoms, 160 k-points, spin-polarised): 93 s on 16 vCPUs (Intel Xeon).", "r²SCAN+U single point (20 atoms, 160 k-points, spin-polarised): 85 s on 16 vCPUs (Intel Xeon).", "Together these used 47 vCPU-minutes."]}}